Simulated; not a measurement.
{"formula": "C16H12FeO2Se", "space_group": "P-1", "property": "spin–orbit splittings at the band edges", "method": {"name": "r²SCAN with spin–orbit coupling", "program": "dft", "known_error": "In our tests on 11 semiconductors with no atom heavier than tellurium, r²SCAN's split-off energies were typically 5% under the measured ones (in Carrier and Wei, arXiv:cond-mat/0403409), while its gaps are usually too narrow, and its spin splittings have had only one test against measurement (Sakano et al., arXiv:1205.3005)."}, "notes": ["The bands, and so the gap, were made self-consistent with spin–orbit coupling, with no atom moved.", "The crystal has an inversion, which with time reversal keeps every level twofold, so no band's spins are split.", "Coordinates of k are in the reciprocal axes of the conventional cell."], "caution": "The crystal's structure or ground state is in some doubt; see the notes after the results.", "structure": {"cell": {"a": 6.418, "b": 8.739, "c": 12.94, "alpha": 105.72, "beta": 96.29, "gamma": 96.79}, "sites": [["Fe", "2i", 0.1962, 0.1492, 0.3442], ["H", "2i", 0.0144, 0.3585, 0.509], ["H", "2i", 0.0735, 0.1597, 0.0433], ["H", "2i", 0.0686, 0.2702, 0.948], ["H", "2i", 0.087, 0.4505, 0.3291], ["H", "2i", 0.1192, 0.6508, 0.8467], ["H", "2i", 0.188, 0.5315, 0.0957], ["H", "2i", 0.2229, 0.113, 0.9358], ["H", "2i", 0.3495, 0.2369, 0.5723], ["H", "2i", 0.3682, 0.7529, 0.5659], ["H", "2i", 0.4265, 0.8428, 0.957], ["H", "2i", 0.4677, 0.3789, 0.2836], ["H", "2i", 0.5072, 0.2764, 0.7918], ["C", "2i", 0.0278, 0.7622, 0.3129], ["C", "2i", 0.0748, 0.9123, 0.6988], ["C", "2i", 0.1158, 0.3379, 0.7458], ["C", "2i", 0.1547, 0.3499, 0.4702], ["C", "2i", 0.1711, 0.2122, 0.9934], ["C", "2i", 0.1919, 0.3959, 0.3745], ["C", "2i", 0.2643, 0.0431, 0.2211], ["C", "2i", 0.2717, 0.6112, 0.8582], ["C", "2i", 0.2906, 0.4495, 0.8103], ["C", "2i", 0.3331, 0.286, 0.5043], ["C", "2i", 0.3391, 0.4902, 0.109], ["C", "2i", 0.3574, 0.3293, 0.0617], ["C", "2i", 0.3947, 0.3604, 0.3514], ["C", "2i", 0.4451, 0.7191, 0.9203], ["C", "2i", 0.4816, 0.2906, 0.4307], ["C", "2i", 0.4895, 0.4007, 0.8278], ["O", "2i", 0.2541, 0.9495, 0.7278], ["O", "2i", 0.3057, 0.9701, 0.1399], ["Se", "2i", 0.233, 0.9138, 0.4038]], "relaxed_in": "r²SCAN+rVV10", "starting_structure": "a measured one from the Crystallography Open Database"}, "values": {"r²SCAN_gap_without_the_coupling_eV": 1.66, "r²SCAN_gap_with_the_coupling_eV": 1.66, "valence_top_at": "zone-boundary point k = (0.5, 0, 0)", "conduction_bottom_at": "near k = (0.17, 0, −0.42)", "valence_spin_splitting_meV": 0, "valence_spin_splitting_coefficient_α_eV_Å": 0, "conduction_spin_splitting_meV": 0, "conduction_spin_splitting_coefficient_α_eV_Å": 0}, "ground_state": {"method": "r²SCAN+rVV10", "program": "dft", "energy_above_hull_meV_per_atom": 271, "magnetic_order": "none"}, "notes_on_the_results": {"notes": ["Without the coupling, neither edge is a threefold level that lies clear of the other bands, so no split-off energy is given.", "The remaining notes are on the crystal's structure and ground state.", "Its volume ends 8% smaller than in the measured structure from which it began. The calculation leaves out thermal and zero-point expansion.", "In our tests on crystals of molecules, so narrow a gap in r²SCAN+rVV10 was typically 40 to 50% narrower than HSE06's."]}, "run_times": {"this_property": ["r²SCAN single point, 2 runs (64 atoms): 9 s (24 k-points) and 19 s (72 k-points) on 16 vCPUs (AMD EPYC).", "r²SCAN single point with band energies, 3 runs (64 atoms, 24 k-points): from 16 s (bands at 15 k-points) to 24 s (bands at 62 k-points) on 16 vCPUs (AMD EPYC), summing to 64 s.", "r²SCAN+SOC single point with band energies (64 atoms, 24 k-points, with a search for the band edges over many further k-points): 37 s on 16 vCPUs (AMD EPYC).", "Together these used 34 vCPU-minutes."]}}